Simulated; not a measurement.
{"formula": "Rb2Co3S4", "space_group": "Ibam", "property": "phonon spectrum", "method": {"name": "harmonic phonons by finite displacements in r²SCAN", "program": "The DFT code for the forces and phonopy 4.13 for the interpolation, with our own scripts for the force constants and sums", "known_error": "In our tests of r²SCAN on magnetic insulators, mostly with a U, the highest optical frequency at Γ, without any longitudinal shift, was typically 1% from the measured one and at worst 35% (17 crystals), and the entropy, which lacks the spins' part, up to 22% too low (4)."}, "notes": ["The force constants are from frozen waves at 6 distinct wavevectors, on a superlattice that is at least 11 Å across.", "Its magnetic state has less symmetry than its space group, as has any distortion that comes with it, which can split modes, and where it makes two kinds of one named point, the softer is listed.", "The LO–TO splitting is from Born charges and ε∞ found by perturbation theory with PBEsol+U, on the crystal as relaxed in PBEsol+U, with a U of 3.32 eV on Co, so the longitudinal modes and the highest frequency are less sure than the rest.", "The optical frequencies at Γ are without the shift of the longitudinal modes.", "The sums over the modes are given whether or not the crystal survives to each temperature, and leave out anharmonicity, thermal expansion and the spins' part.", "An instability between the calculated wavevectors could be missed, as could a weak one to a uniform strain.", "The Debye temperature is that of a Debye spectrum with the same mean frequency, and can lie far from the usual one, which rests on the sound waves.", "The dispersion's lines are in the reciprocal axes of the conventional cell, and run from Γ up to the wave that doubles the primitive cell. A point with * is interpolated, which is least sure for the lowest branches, and can make a real mode imaginary. At ζ = 0 the longitudinal modes have their shift for that direction. The moments make some equivalent directions unlike. Each line is only one of those, and its indices don't say which.", "Wavevectors q are in the reciprocal axes of the conventional cell.", "The remaining notes are on the crystal's structure and ground state.", "r²SCAN's large moments can open a gap in a chalcogenide or pnictide of Fe, Co or Ni that is really a metal, as FeSe is, though a real gap may also be over twice as wide.", "r²SCAN can choose the wrong magnetic order, or give one to a crystal that really has none."], "caution": "The crystal's structure or ground state is in some doubt; see the notes after the results.", "structure": {"cell": {"a": 5.568, "b": 11.051, "c": 13.331}, "sites": [["Rb", "8j", 0.2339, 0.3786, 0], ["Co", "4a", 0, 0, 0.25], ["Co", "8g", 0, 0.2656, 0.25], ["S", "16k", 0.2242, 0.1314, 0.1557]], "relaxed_in": "r²SCAN", "starting_structure": "a calculated one from the Materials Project"}, "values": {"has_imaginary_modes": false, "highest_frequency_cm-1": 350, "optical_frequencies_at_gamma_cm-1": [63, 63, 65, 66, 67, 69, 72, 73, 76, 79, 83, 84, 92, 96, 98, 105, 106, 111, 112, 119, 121, 129, 136, 141, 146, 152, 167, 208, 215, 219, 224, 230, 234, 235, 237, 278, 284, 285, 286, 288, 299, 301, 302, 311, 314, 314, 316, 319, 327, 331, 341], "highest_longitudinal_frequency_at_gamma_cm-1": 350, "frequencies_at_zone_boundary_cm-1": {"q = (0, 1/2, 1/2)": [38, 38, 45, 45, 63, 66, 70, 70, 72, 72, 75, 76, 78, 80, 82, 83, 94, 96, 103, 104, 109, 110, 121, 122, 132, 133, 144, 144, 161, 161, 213, 213, 221, 222, 231, 232, 236, 236, 279, 280, 287, 290, 295, 298, 300, 303, 307, 310, 321, 322, 327, 328, 335, 341], "q = (0, 0, 1)": [43, 43, 55, 56, 57, 60, 68, 70, 71, 76, 77, 78, 82, 83, 84, 87, 92, 92, 100, 104, 109, 112, 120, 122, 130, 136, 140, 143, 155, 165, 212, 214, 220, 223, 233, 233, 235, 236, 274, 283, 284, 291, 293, 298, 300, 307, 308, 311, 317, 318, 321, 334, 335, 339], "q = (1/2, 1/2, 0)": [53, 59, 60, 60, 63, 63, 68, 69, 71, 73, 73, 78, 81, 86, 86, 87, 97, 100, 101, 101, 105, 116, 116, 117, 121, 123, 123, 132, 159, 166, 223, 224, 225, 229, 232, 237, 238, 240, 278, 279, 281, 286, 291, 300, 304, 307, 307, 312, 313, 320, 323, 323, 330, 336], "q = (1/2, 0, 1/2)": [55, 56, 60, 60, 64, 65, 70, 72, 73, 74, 80, 80, 83, 84, 89, 89, 90, 90, 96, 99, 102, 105, 111, 112, 121, 121, 147, 148, 155, 156, 224, 224, 228, 228, 230, 231, 241, 241, 276, 280, 282, 285, 296, 297, 301, 304, 308, 311, 315, 318, 322, 325, 334, 334]}, "dispersion_cm-1": {"(ζ, 0, 0)": {"ζ = 0": [0, 0, 0, 63, 64, 65, 66, 67, 69, 72, 75, 78, 79, 83, 84, 93, 96, 98, 105, 106, 111, 112, 119, 121, 129, 136, 141, 146, 152, 167, 208, 216, 219, 224, 230, 234, 235, 244, 278, 284, 285, 286, 288, 299, 302, 309, 311, 314, 314, 316, 327, 331, 341, 343], "ζ = 1/2*": [55, 56, 60, 62, 64, 66, 67, 71, 71, 75, 79, 81, 84, 85, 86, 89, 92, 92, 94, 100, 101, 106, 107, 114, 121, 122, 146, 148, 154, 156, 223, 224, 226, 230, 230, 232, 241, 242, 275, 280, 282, 287, 294, 298, 300, 305, 307, 311, 313, 319, 322, 325, 332, 336], "ζ = 1": [43, 43, 55, 56, 57, 60, 68, 70, 71, 76, 77, 78, 82, 83, 84, 87, 92, 92, 100, 104, 109, 112, 120, 122, 130, 136, 140, 143, 155, 165, 212, 214, 220, 223, 233, 233, 235, 236, 274, 283, 284, 291, 293, 298, 300, 307, 308, 311, 317, 318, 321, 334, 335, 339]}, "(0, ζ, 0)": {"ζ = 0": [0, 0, 0, 63, 63, 65, 66, 67, 69, 72, 73, 79, 80, 83, 84, 92, 96, 98, 105, 106, 111, 112, 119, 121, 129, 136, 141, 146, 152, 167, 208, 219, 220, 224, 230, 234, 235, 237, 278, 285, 286, 288, 291, 299, 302, 304, 311, 314, 314, 316, 327, 331, 341, 345], "ζ = 1/2*": [33, 36, 56, 57, 57, 58, 60, 69, 71, 74, 78, 79, 80, 80, 82, 86, 89, 92, 101, 106, 109, 110, 121, 122, 132, 133, 144, 145, 160, 162, 212, 215, 220, 222, 230, 234, 235, 237, 278, 284, 285, 291, 295, 298, 298, 305, 306, 310, 318, 323, 325, 332, 334, 342], "ζ = 1": [43, 43, 55, 56, 57, 60, 68, 70, 71, 76, 77, 78, 82, 83, 84, 87, 92, 92, 100, 104, 109, 112, 120, 122, 130, 136, 140, 143, 155, 165, 212, 214, 220, 223, 233, 233, 235, 236, 274, 283, 284, 291, 293, 298, 300, 307, 308, 311, 317, 318, 321, 334, 335, 339]}, "(0, 0, ζ)": {"ζ = 0": [0, 0, 0, 63, 63, 65, 66, 67, 69, 72, 73, 76, 80, 83, 84, 92, 96, 105, 106, 111, 112, 118, 121, 125, 129, 136, 141, 146, 152, 167, 208, 215, 219, 224, 230, 234, 235, 237, 278, 284, 285, 287, 288, 299, 301, 307, 311, 314, 314, 318, 319, 331, 335, 341], "ζ = 1/2*": [25, 26, 43, 57, 64, 65, 65, 65, 69, 71, 72, 75, 82, 83, 88, 91, 91, 103, 105, 110, 112, 114, 121, 121, 130, 136, 140, 143, 154, 166, 210, 214, 219, 224, 231, 233, 236, 236, 276, 283, 283, 288, 291, 299, 301, 308, 310, 311, 316, 319, 320, 332, 336, 340], "ζ = 1": [43, 43, 55, 56, 57, 60, 68, 70, 71, 76, 77, 78, 82, 83, 84, 87, 92, 92, 100, 104, 109, 112, 120, 122, 130, 136, 140, 143, 155, 165, 212, 214, 220, 223, 233, 233, 235, 236, 274, 283, 284, 291, 293, 298, 300, 307, 308, 311, 317, 318, 321, 334, 335, 339]}}, "density_of_states": {"bin_width_cm-1": 20, "percent_of_modes": [0, 1, 6, 15, 12, 9, 5, 6, 1, 0, 2, 12, 1, 3, 10, 9, 8, 0]}, "mean_frequency_cm-1": 176, "mean_frequency_by_element_cm-1": {"Rb": 73, "Co": 170, "S": 233}, "debye_temperature_of_the_mean_frequency_K": 338, "widest_gap_cm-1": 41, "branch_groups": [{"branches": 30, "range_cm-1": [0, 167], "kinetic_energy_percent": {"Rb": 40, "Co": 38, "S": 22}}, {"branches": 8, "range_cm-1": [208, 244], "kinetic_energy_percent": {"S": 66, "Co": 34}}, {"branches": 16, "range_cm-1": [273, 350], "kinetic_energy_percent": {"S": 75, "Co": 24}}], "zero_point_energy_meV_per_atom": 32.8, "vibrational_free_energy_meV_per_atom": {"50 K": 32, "100 K": 27, "200 K": 7, "298 K": -24, "600 K": -161, "1000 K": -402}, "vibrational_entropy_J_per_K_mol_atoms": {"50 K": 4.8, "100 K": 12.9, "200 K": 25.7, "298 K": 34.6, "600 K": 51.4, "1000 K": 63.9}, "isochoric_heat_capacity_J_per_K_mol_atoms": {"50 K": 8.3, "100 K": 15.3, "200 K": 21.3, "298 K": 23.1, "600 K": 24.5, "1000 K": 24.8}, "isochoric_specific_heat_at_298_K_J_per_g_K": 0.437, "mean_on_site_force_constant_N_per_m": {"Rb": 29, "Co": 128, "S": 117}, "rms_displacement_along_one_axis_at_298_K_Å": {"Rb": 0.141, "Co": 0.109, "S": 0.112}, "rms_displacement_along_one_axis_at_0_K_Å": {"Rb": 0.054, "Co": 0.048, "S": 0.055}, "rms_displacement_by_axis_at_298_K_Å": {"Rb": {"a": 0.142, "b": 0.139, "c": 0.141}, "Co": {"a": 0.106, "b": 0.108, "c": 0.114}, "S": {"a": 0.111, "b": 0.11, "c": 0.115}}}, "ground_state": {"method": "r²SCAN", "program": "dft", "energy_above_hull_meV_per_atom": 0, "magnetic_order": "antiferromagnetic"}, "notes_on_the_results": {"notes": ["The zone's boundary is listed only where a wave doubles the cell. The softest mode there has 45% of its kinetic energy on Rb, 30% on Co and 25% on S.", "The forces are those of its calculated antiferromagnetic order at 0 K.", "The remaining notes are on the crystal's structure and ground state.", "A non-collinear magnetic order, of which none was calculated, is likely to be lower.", "In its magnetic order, a distortion strains the crystal by up to 0.4% and shifts atoms by up to 0.03 Å, which is averaged out in the structure that is given."]}, "run_times": {"this_property": ["r²SCAN single point, 130 runs (spin-polarised): from 90 s (36 atoms, 64 k-points) to 10 min (72 atoms, 32 k-points) on 16 vCPUs, summing to 10 h.", "PBEsol+U single point, 2 runs (36 atoms, 12 k-points, spin-polarised): 28 to 29 s each on 4 vCPUs (AMD EPYC).", "PBEsol+U single point (36 atoms, 45 k-points, spin-polarised): 29 s on 16 vCPUs (AMD EPYC).", "PBEsol+U search for the lowest filling of the orbitals (36 atoms, 9 k-points, spin-polarised, light settings): 78 s on 16 vCPUs (AMD EPYC).", "PBEsol+U relaxation (36 atoms, 12 k-points, spin-polarised, 5 steps): 23 s on 16 vCPUs (AMD EPYC).", "PBEsol+U single point with band energies, 2 runs (36 atoms, 45 k-points, spin-polarised): 70 s (bands at 60 k-points) and 70 s (bands at 47 k-points) on 16 vCPUs (AMD EPYC).", "PBEsol+U DFPT permittivity and Born charges with their ground state (36 atoms, 32 k-points, further k-points of its own for the field's response, spin-polarised): 5.2 min on 16 vCPUs (AMD EPYC).", "phonopy, phonon spectrum and thermal properties from given force constants (18 atoms): 5 s on 4 vCPUs (AMD EPYC).", "phonopy, phonon density of states from given force constants (18 atoms): 2 s on 4 vCPUs (AMD EPYC).", "phonopy, phonon dispersion from given force constants (18 atoms): 2 s on 4 vCPUs (AMD EPYC).", "Together these used 170 vCPU-hours."]}}